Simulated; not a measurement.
{"formula": "In4SnS4", "space_group": "Pa-3", "property": "relaxed structure and formation energy", "method": {"name": "r²SCAN+rVV10", "program": "dft"}, "notes": ["A learned potential took the relaxation's first steps, and DFT finished it. No distortion of lower symmetry was looked for, except any that an order of spins or orbitals brings, so the crystal may be unstable against one.", "The values with spin–orbit coupling rest on a further run, with no atom moved. All the others leave it out.", "The hull is built from a list of measured and predicted phases of these elements, in the same method. Most of those were relaxed by a learned potential and then loosely by DFT, which in a few left the potential's cell as it was.", "A label such as In1 counts that element's sites, in the structure's order.", "The formation energy is relative to fcc In, grey Sn and orthorhombic S₈.", "Our list of phases has no other structure of this formula, so none was compared.", "The gap in r²SCAN+rVV10 is typically 20 to 30% too narrow, by our tests."], "values": {"formation_energy_eV_per_atom": -0.651, "energy_above_hull_meV_per_atom": 0, "cohesive_energy_eV_per_atom": 3.58, "band_gap_eV": 1.78, "gap_is_direct": true, "least_direct_gap_eV": 1.78, "density_g_per_cm3": 4.9, "volume_Å3_per_atom": 26.59, "magnetic_order": "none", "formation_energy_with_spin_orbit_eV_per_atom": -0.651, "band_gap_with_spin_orbit_eV": 1.73, "least_direct_gap_with_spin_orbit_eV": 1.73, "dimensions_of_bonding": 3, "is_polar": false, "nearest_neighbours_Å": {"In–S": 2.49, "In–Sn": 2.78}, "neighbours": {"In1": "3 S at 2.55 Å and 1 Sn at 2.78 Å [InS₃, with angles of 102°]", "In2": "3 S (1 at 2.49 and 2 at 2.54 Å) and 1 Sn at 2.79 Å [InS₃, with angles of 96, 100 and 104°]", "Sn": "4 In (1 at 2.78 and 3 at 2.79 Å) [tetrahedron, angles 106 to 112°]", "S1": "3 In at 2.49 Å", "S2": "3 In (2 at 2.54 and 1 at 2.55 Å)"}, "shortest_distances_of_other_pairs_Å": {"In–In": 3.81}, "lowest_mixture_of_other_formulas": [{"formula": "InS", "space_group": "Pnnm", "share_of_atoms": 0.889, "formation_energy_eV_per_atom": -0.706, "structure_is_from": "the Materials Project"}, {"formula": "Sn", "share_of_atoms": 0.111}], "energy_above_that_mixture_meV_per_atom": -23}, "measured": ["Measured on In4SnS4 (cubic): density 4.981 g/cm³ (calculated from X-ray cell)."], "structure": {"cell": {"a": 12.416}, "sites": [["In", "8c", 0.2287, 0.2287, 0.2287], ["In", "24d", 0.0267, 0.5676, 0.7304], ["Sn", "8c", 0.0995, 0.0995, 0.0995], ["S", "8c", 0.4248, 0.4248, 0.4248], ["S", "24d", 0.073, 0.741, 0.176]], "relaxed_in": "r²SCAN+rVV10", "before_relaxation": {"source": "a calculated one from the Materials Project", "space_group": "Pa-3", "cell": {"a": 12.532}, "sites": [["In", "8c", 0.2289, 0.2289, 0.2289], ["In", "24d", 0.028, 0.5666, 0.7302], ["Sn", "8c", 0.1005, 0.1005, 0.1005], ["S", "8c", 0.4237, 0.4237, 0.4237], ["S", "24d", 0.0753, 0.7446, 0.1737]]}}, "notes_on_the_results": {"notes": ["Through its 3 S, each In shares corners with 6 In (In–S–In 97 to 107°). That count leaves out Sn.", "The relaxed crystal is itself among the listed phases, one from the Materials Project, and the Materials Project or the COD lists a sample in its space group.", "No moments survive from a start with parallel spins.", "The band gap is direct, at Γ."], "on_the_method": {"known_error": "On compounds with a large volume per atom in our tests, it missed measured formation enthalpies by 0.06 eV per atom and volumes by 1.7% on average. Its competing phases and elements may have used any of our builds. Put on one zero, their energies agreed within 0.13 meV per atom in nine of ten, but about one magnetic run in fifty ended in another state."}}, "run_times": {"relaxation_and_ground_state": ["The learned potential PET-MAD, first guess at the structure, which DFT may not use (72 atoms): 17 s on 4 vCPUs (AMD EPYC).", "r²SCAN+rVV10 single point, 3 runs (72 atoms): from 13 s (4 k-points) to 25 s (2×2×2 k-mesh, spin-polarised) on 16 vCPUs (AMD EPYC), summing to 56 s.", "r²SCAN+rVV10 relaxation (72 atoms, 2×2×2 k-mesh, 5 steps): 35 s on 16 vCPUs (AMD EPYC).", "r²SCAN+rVV10 single point with band energies, 2 runs (72 atoms, 2×2×2 k-mesh): 17 s (bands at 2 k-points) and 21 s (bands at 6 k-points) on 16 vCPUs (AMD EPYC).", "r²SCAN+rVV10+SOC single point with band energies (72 atoms, 4 k-points, bands at 4 k-points): 67 s on 16 vCPUs (AMD EPYC).", "Together these used 53 vCPU-minutes."]}}